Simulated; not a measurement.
{"material": "amorphous Hf₀.₆La₀.₄O₁.₁N₀.₄₇ on GaN", "family": "amorphous insulators on GaN and silicon carbide", "design": {"channel": "GaN", "host": "Hf", "guest": "La", "share": 0.4, "nitrogen": 0.3}, "what": "one cell of amorphous Hf₀.₆La₀.₄O₁.₁N₀.₄₇", "formula": "Hf23La15N17O43", "method": "Quenched from the melt with the learned potential PET-MAD, which also gave the vibrations, and relaxed with its cell in r²SCAN (our DFT code). The gap with vibrations is from one snapshot, so its difference from the gap at rest is noisy. A gap is at Γ. It passes over one filled level for every 20 anions, and up to as many empty ones that are spread over fewer than ten atoms. The optical permittivity is from r²SCAN in VASP.", "check_against_measurements": {"summary": "Barriers for holes were compared with 18 photoemission values from three groups, mostly of simple oxides on GaN. A change of insulator within one group's values was 0.63 eV off, against 1.03 eV for predicting no change, but among the metal oxides alone it was hardly better than predicting no change. Barriers for electrons failed the same check (1.6 eV off, no better than no change), and oxynitrides, the interface's own dipole and the other properties are unchecked.", "properties": {"barrier for holes": {"bar": "missed, with an error in a change of 0.63 eV, where 0.5 was allowed and predicting no change gives 1.03", "least_change_taken_as_resolved": "0.65 eV"}}, "failed": {"barrier for electrons": "an error in a change of 1.63 eV, against a bar of 0.50 and 1.60 for predicting no change"}}, "known_limit": "Against 12 measured cases on GaN and SiC, ten of this method's conduction edges were within about 0.8 eV, as often high as low. MgO's was about 3 eV too low, and that of an oxide of Al and Ti 1.5 eV too high. So a change in the barrier for electrons between insulators was no better than predicting none.", "caveats": ["By our own rule, a cell is partly crystallised if its cations' strongest Bragg peak is over half a perfect crystal's. Glassy ones have 0.15 to 0.4 of it, and some lie between.", "The hybrid's gaps of these glasses can miss those of real films by about 2 eV either way. Silica's is 9.9 eV against a measured 8.9 (Afanas'ev and Stesmans, 2000), and MgO's barriers on GaN are 2.3 eV for holes and 0.1 for electrons, against a measured 1.2 and 2.8 (Supardan and colleagues, 2019)."], "quench_ps": 14.4, "partly_crystallised": false, "density_g_cm3": 7.903, "optical_permittivity_zz": 4.789, "gap_ev": {"r2scan": 3.313, "hse06": 4.082, "dielectric_dependent_pbe0": 4.506, "dielectric_dependent_pbe0_with_vibrations": 4.34}, "cations": {"Hf": {"anions_around": 5.478, "median_bond_angstrom": 2.098}, "La": {"anions_around": 6.933, "median_bond_angstrom": 2.517}}, "largest_force_left_ev_angstrom": 0.052, "structure_from_learned_potential": {"lattice_angstrom": [[11.431, 0.0, 0.0], [0.0, 11.431, 0.0], [0.0, 0.0, 11.431]], "sites_fractional": [["O", 0.2196, 0.9465, 0.8281], ["La", 0.2798, 0.8672, 0.0336], ["N", 0.798, 0.9544, 0.4826], ["O", 0.4699, 0.2351, 0.8074], ["Hf", 0.3877, 0.0164, 0.4327], ["La", 0.9184, 0.5299, 0.6736], ["N", 0.8102, 0.1079, 0.7108], ["Hf", 0.1343, 0.3496, 0.616], ["O", 0.5726, 0.0128, 0.4294], ["O", 0.5383, 0.6589, 0.5826], ["Hf", 0.407, 0.3351, 0.2381], ["O", 0.4039, 0.168, 0.3444], ["O", 0.2948, 0.6256, 0.4217], ["O", 0.6356, 0.6112, 0.0637], ["N", 0.2742, 0.7034, 0.8692], ["Hf", 0.0418, 0.7217, 0.2336], ["Hf", 0.0077, 0.9963, 0.0564], ["Hf", 0.2011, 0.478, 0.3834], ["N", 0.3751, 0.0657, 0.6001], ["Hf", 0.6094, 0.3581, 0.7518], ["O", 0.2239, 0.7527, 0.2394], ["O", 0.6277, 0.1636, 0.2132], ["La", 0.4431, 0.5756, 0.9821], ["Hf", 0.7315, 0.6411, 0.211], ["N", 0.9999, 0.901, 0.6732], ["O", 0.6978, 0.8154, 0.2231], ["O", 0.9476, 0.0718, 0.198], ["O", 0.2882, 0.3881, 0.5218], ["N", 0.9634, 0.073, 0.8988], ["La", 0.3476, 0.5871, 0.6281], ["La", 0.5897, 0.1654, 0.0094], ["N", 0.6201, 0.9004, 0.6748], ["Hf", 0.9225, 0.491, 0.3619], ["N", 0.0314, 0.671, 0.8093], ["N", 0.8584, 0.5735, 0.0919], ["N", 0.5914, 0.2265, 0.5817], ["O", 0.076, 0.5713, 0.0233], ["O", 0.2148, 0.9865, 0.4208], ["O", 0.7082, 0.4772, 0.6745], ["La", 0.6178, 0.8042, 0.4576], ["Hf", 0.9302, 0.6889, 0.9574], ["Hf", 0.4018, 0.6789, 0.2703], ["Hf", 0.1452, 0.8016, 0.7561], ["N", 0.244, 0.7924, 0.6096], ["O", 0.8167, 0.5805, 0.8548], ["N", 0.06, 0.467, 0.4878], ["La", 0.4283, 0.903, 0.7637], ["O", 0.2386, 0.3335, 0.293], ["Hf", 0.9191, 0.8345, 0.5228], ["La", 0.1065, 0.1818, 0.2658], ["N", 0.0088, 0.8174, 0.0787], ["O", 0.4546, 0.9686, 0.9643], ["O", 0.1729, 0.4935, 0.7127], ["O", 0.6751, 0.3511, 0.0861], ["O", 0.2886, 0.4402, 0.9303], ["O", 0.1167, 0.2958, 0.0844], ["O", 0.0784, 0.5411, 0.2582], ["La", 0.6181, 0.8425, 0.0215], ["Hf", 0.8898, 0.2313, 0.838], ["O", 0.4696, 0.42, 0.656], ["O", 0.5668, 0.6466, 0.3276], ["O", 0.8159, 0.7007, 0.5712], ["Hf", 0.406, 0.243, 0.6451], ["O", 0.7148, 0.0132, 0.0497], ["O", 0.4329, 0.7502, 0.1148], ["La", 0.8821, 0.2283, 0.5354], ["O", 0.8306, 0.4228, 0.497], ["Hf", 0.6824, 0.0407, 0.5994], ["La", 0.2594, 0.2482, 0.9454], ["O", 0.7408, 0.4914, 0.3061], ["La", 0.6734, 0.6904, 0.7442], ["O", 0.0856, 0.202, 0.5066], ["O", 0.2367, 0.2355, 0.7163], ["O", 0.7206, 0.2798, 0.8658], ["La", 0.7617, 0.0108, 0.2583], ["N", 0.9731, 0.3201, 0.7091], ["Hf", 0.5768, 0.1965, 0.4035], ["N", 0.5573, 0.3571, 0.3325], ["La", 0.6243, 0.4872, 0.4843], ["O", 0.5881, 0.4784, 0.879], ["O", 0.8145, 0.8194, 0.8876], ["O", 0.4106, 0.2632, 0.0829], ["O", 0.4044, 0.8378, 0.3844], ["N", 0.9226, 0.3469, 0.2514], ["Hf", 0.8779, 0.9603, 0.79], ["Hf", 0.2165, 0.806, 0.4316], ["La", 0.1641, 0.0518, 0.6295], ["Hf", 0.0004, 0.427, 0.1025], ["O", 0.7558, 0.1973, 0.3794], ["Hf", 0.7321, 0.323, 0.2449], ["O", 0.5245, 0.7404, 0.8635], ["O", 0.378, 0.5131, 0.2099], ["O", 0.1697, 0.0415, 0.093], ["O", 0.9027, 0.366, 0.9689], ["Hf", 0.1694, 0.5642, 0.8761], ["O", 0.8838, 0.6635, 0.3128], ["Hf", 0.7457, 0.4753, 0.9805], ["N", 0.044, 0.8061, 0.3938]]}, "structure_after_r2scan": {"lattice_angstrom": [[11.636, 0.067, -0.064], [0.067, 11.288, 0.03], [-0.064, 0.03, 11.383]], "sites_fractional": [["O", 0.2179, 0.9471, 0.8271], ["La", 0.2802, 0.8683, 0.0296], ["N", 0.7982, 0.955, 0.4809], ["O", 0.4694, 0.2351, 0.8067], ["Hf", 0.3879, 0.0173, 0.4275], ["La", 0.9172, 0.5293, 0.6735], ["N", 0.8098, 0.1108, 0.7089], ["Hf", 0.1339, 0.3492, 0.623], ["O", 0.5707, 0.0123, 0.4319], ["O", 0.5363, 0.6631, 0.583], ["Hf", 0.4061, 0.3374, 0.2361], ["O", 0.407, 0.167, 0.3365], ["O", 0.2953, 0.6229, 0.4233], ["O", 0.6405, 0.6163, 0.0588], ["N", 0.2708, 0.701, 0.87], ["Hf", 0.0443, 0.7193, 0.232], ["Hf", 0.0101, 0.9966, 0.0572], ["Hf", 0.1992, 0.4762, 0.3891], ["N", 0.3748, 0.0685, 0.5946], ["Hf", 0.6088, 0.3542, 0.7482], ["O", 0.2219, 0.7519, 0.2394], ["O", 0.6338, 0.1638, 0.2149], ["La", 0.4445, 0.5731, 0.9819], ["Hf", 0.7336, 0.6409, 0.2096], ["N", 0.9977, 0.9017, 0.6721], ["O", 0.6981, 0.8169, 0.2235], ["O", 0.9507, 0.0692, 0.2002], ["O", 0.2864, 0.3818, 0.529], ["N", 0.9583, 0.0688, 0.8987], ["La", 0.3486, 0.5911, 0.6332], ["La", 0.5881, 0.169, 0.0078], ["N", 0.6253, 0.9058, 0.6825], ["Hf", 0.9239, 0.4911, 0.3643], ["N", 0.0308, 0.6706, 0.8104], ["N", 0.8578, 0.569, 0.091], ["N", 0.5875, 0.2291, 0.5819], ["O", 0.0746, 0.5706, 0.0283], ["O", 0.217, 0.9902, 0.4138], ["O", 0.7086, 0.4733, 0.6746], ["La", 0.6185, 0.8051, 0.4558], ["Hf", 0.9289, 0.6875, 0.9567], ["Hf", 0.4023, 0.6788, 0.2703], ["Hf", 0.1448, 0.8014, 0.7561], ["N", 0.2418, 0.7952, 0.6091], ["O", 0.8188, 0.5779, 0.8528], ["N", 0.0599, 0.4641, 0.491], ["La", 0.4306, 0.9115, 0.7615], ["O", 0.2417, 0.3355, 0.2944], ["Hf", 0.9189, 0.8329, 0.5212], ["La", 0.1115, 0.1781, 0.2694], ["N", 0.0076, 0.8169, 0.0773], ["O", 0.453, 0.9743, 0.9611], ["O", 0.174, 0.4933, 0.7165], ["O", 0.6749, 0.3537, 0.0878], ["O", 0.2895, 0.4392, 0.9324], ["O", 0.1159, 0.2933, 0.0855], ["O", 0.078, 0.5372, 0.2624], ["La", 0.6127, 0.8438, 0.0215], ["Hf", 0.8884, 0.2301, 0.8393], ["O", 0.4698, 0.4243, 0.6558], ["O", 0.5665, 0.6483, 0.3251], ["O", 0.8133, 0.7024, 0.5702], ["Hf", 0.4009, 0.2482, 0.6442], ["O", 0.7101, 0.0136, 0.0477], ["O", 0.4315, 0.7523, 0.1148], ["La", 0.8889, 0.2263, 0.5335], ["O", 0.8333, 0.4246, 0.4994], ["Hf", 0.6827, 0.0442, 0.5991], ["La", 0.2605, 0.2428, 0.9477], ["O", 0.7423, 0.4918, 0.3078], ["La", 0.6699, 0.6883, 0.7472], ["O", 0.0878, 0.2005, 0.5052], ["O", 0.2377, 0.2314, 0.7215], ["O", 0.7207, 0.2826, 0.8678], ["La", 0.7666, 0.0104, 0.2575], ["N", 0.9759, 0.3171, 0.7117], ["Hf", 0.5762, 0.1978, 0.4017], ["N", 0.5546, 0.3604, 0.3309], ["La", 0.625, 0.4881, 0.485], ["O", 0.5888, 0.4806, 0.8754], ["O", 0.8121, 0.8168, 0.8867], ["O", 0.4121, 0.2601, 0.0831], ["O", 0.4039, 0.8379, 0.3828], ["N", 0.9223, 0.3445, 0.2549], ["Hf", 0.8742, 0.9584, 0.7889], ["Hf", 0.2163, 0.8066, 0.4288], ["La", 0.1657, 0.0492, 0.6248], ["Hf", 0.9979, 0.4245, 0.1045], ["O", 0.752, 0.2013, 0.3866], ["Hf", 0.7344, 0.3235, 0.246], ["O", 0.5176, 0.7418, 0.8594], ["O", 0.3829, 0.5158, 0.2003], ["O", 0.1703, 0.04, 0.0929], ["O", 0.9021, 0.3616, 0.9705], ["Hf", 0.1679, 0.5627, 0.8815], ["O", 0.8855, 0.6653, 0.3096], ["Hf", 0.7453, 0.473, 0.9768], ["N", 0.0459, 0.804, 0.3946]]}, "run_times": ["r²SCAN and HSE06 on the channel's crystal in our DFT code (4 atoms): 11 s on 16 vCPUs (Intel Xeon).", "melt, quench and vibrations of the glass with PET-MAD, 6 runs (98 atoms): 682 to 764 s each on 4 vCPUs (Intel Xeon).", "r²SCAN relaxation of the glass in our DFT code, 6 runs (98 atoms): 229 to 526 s each on 16 vCPUs (Intel Xeon).", "levels of the glass in our DFT code, once with HSE06 and twice with dielectric-dependent PBE0, 6 runs (98 atoms): 646 to 1,041 s each on 16 vCPUs (Intel Xeon).", "melt and quench of the insulator on the channel with PET-MAD, 10 runs (278 atoms): 1,190 to 1,556 s each on 16 vCPUs (AMD EPYC).", "r²SCAN relaxation of the stack in our DFT code, 10 runs (368 atoms): 629 to 1,324 s each on 16 vCPUs (AMD EPYC, Intel Xeon)."]}